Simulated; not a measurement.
{"formula": "SnO2", "space_group": "Pa-3", "property": "electric field gradients and quadrupole couplings", "method": {"name": "r²SCAN", "program": "dft", "known_error": "In our tests on 74 crystals, 83 quadrupole couplings of various elements lay typically 10% from the measured ones, and within 25% four times in five, though small ones can be far off."}, "notes": ["The gradients are for atoms at rest. Vzz is the tensor's principal value of largest size. A coupling is the size of eQVzz/h, for the isotope's tabulated quadrupole moment Q (Stone, IAEA, INDC(NDS)-0833, 2021).", "Spin–orbit coupling is left out, which can move the gradients at and beside Sn. In our tests it moved some heavy elements' by next to nothing, and Bi's in Bi₂Se₃ by over half.", "The remaining notes are on the crystal's structure and ground state.", "The gap of an oxide of Zn, Cd, In or tetravalent Sn in r²SCAN is often half the real one."], "structure": {"cell": {"a": 5.101}, "sites": [["Sn", "4a", 0, 0, 0], ["O", "8c", 0.3397, 0.3397, 0.3397]], "relaxed_in": "r²SCAN", "starting_structure": "a calculated one from the Materials Project"}, "values": {"sites": {"Sn": {"Vzz_1e21_V_per_m2": 10.7, "asymmetry": 0.0}, "O": {"Vzz_1e21_V_per_m2": -10.6, "asymmetry": 0.0, "Vzz_axis": "along ⟨111⟩", "isotope": "17O", "quadrupole_coupling_size_MHz": 6.58, "highest_NQR_line_MHz": 1.97}}}, "ground_state": {"method": "r²SCAN", "program": "dft", "energy_above_hull_meV_per_atom": 99, "magnetic_order": "none"}, "notes_on_the_results": {"notes": ["Among the atoms of O, Vzz lies along 4 different directions.", "By Löwdin's projections, O's p orbital along the axis of Vzz holds 1.87 electrons, and the two across it 1.60 each on average. These counts move charge from anions to cations, so they compare only between sites with like neighbours, and to about 0.03 electron. In our tests such counts followed large changes of a gradient, but not always those of about 10%.", "The remaining notes are on the crystal's structure and ground state.", "The crystal lies 99 meV per atom above another structure of this formula, one from the Materials Project in space group P4_2/mnm."]}, "run_times": {"this_property": ["r²SCAN single point with electric field gradients (12 atoms, 250 k-points): 4 s on 4 vCPUs (AMD EPYC).", "r²SCAN single point (12 atoms, 250 k-points): 5 s on 4 vCPUs (AMD EPYC).", "Together these used 36 vCPU-seconds."]}}